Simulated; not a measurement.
{"formula": "Mg2CuAgBi2", "space_group": "Pm", "property": "orbital make-up of the electronic states", "method": {"name": "r²SCAN, with Löwdin's projections of the states", "program": "our DFT code", "known_error": "In our tests on 61 crystals, our DFT code and VASP agreed within 0.05 eV on a centre and 1 point on a share nine times in ten, but another choice of orbitals often changes a share by 10 to 60% of itself, and typically moves a centre by 0.1 eV, or by 0.3 for an early metal's d and 0.7 for a metal's p."}, "notes": ["Our DFT code projects the states on free atoms' orbitals, made orthogonal by Löwdin's method, and our own script averages over energy, so counts and shares are approximate.", "A shell's centre is the mean energy of the middle 80% of its filled states, over all its element's atoms, and its marks are the means around their 10% and 90% points. Its count includes its share of the bonds, so a formally empty shell has one too.", "Energies are from the Fermi level, and states are counted down to −12 eV, or −17 for Bi 6s and Bi 6p. A shell may have gaps between its marks, so its centre is a mean and needn't be a level. Weight in a distant band can pull a mark far out, and the centre too.", "Densities of states are of both spins, and are converged to about 5%, except beside narrow peaks and in dips. Those at the Fermi level are averaged over about 0.1 eV, so beside a steep edge they take in its tail.", "The rest of the states lies in shells that aren't named, such as most elements' outer s, or in no orbital, as between the atoms. Most metals' empty p shells aren't projected on, so their neighbours' counts and shares take in part of that weight.", "These states are calculated without spin–orbit coupling, which would split Bi 6p."], "structure": {"cell": {"a": 8.005, "b": 4.599, "c": 15.295, "beta": 99.67}, "sites": [["Mg", "1a", 0, 0, 0], ["Mg", "1a", 0.2441, 0, 0.7511], ["Mg", "1a", 0.4888, 0, 0.501], ["Mg", "1a", 0.7444, 0, 0.2443], ["Mg", "1b", -0.0026, 0.5, 0.5018], ["Mg", "1b", 0.2424, 0.5, 0.2427], ["Mg", "1b", 0.4987, 0.5, 0.001], ["Mg", "1b", 0.7568, 0.5, 0.755], ["Cu", "1a", 0.1804, 0, 0.5648], ["Cu", "1a", 0.6864, 0, 0.0606], ["Cu", "1a", 0.9401, 0, 0.8158], ["Cu", "1b", 0.1837, 0.5, 0.0592], ["Ag", "1a", 0.4285, 0, 0.3084], ["Ag", "1b", 0.4358, 0.5, 0.8133], ["Ag", "1b", 0.6832, 0.5, 0.5661], ["Ag", "1b", 0.9347, 0.5, 0.3096], ["Bi", "1a", 0.1221, 0, 0.3827], ["Bi", "1a", 0.3699, 0, 0.116], ["Bi", "1a", 0.6377, 0, 0.879], ["Bi", "1a", 0.884, 0, 0.6329], ["Bi", "1b", 0.1147, 0.5, 0.8775], ["Bi", "1b", 0.3563, 0.5, 0.622], ["Bi", "1b", 0.6205, 0.5, 0.3749], ["Bi", "1b", 0.8702, 0.5, 0.1173]], "relaxed_in": "r²SCAN", "starting_structure": "a calculated one from the Open Quantum Materials Database"}, "values": {"filled_shells": {"Cu 3d": {"electrons_per_atom": 9.8, "centre_eV": -3.58, "lower_mark_eV": -4.1, "upper_mark_eV": -2.8}, "Ag 4d": {"electrons_per_atom": 9.8, "centre_eV": -5.85, "lower_mark_eV": -6.3, "upper_mark_eV": -4.9}, "Bi 6s": {"electrons_per_atom": 1.9, "centre_eV": -11.49, "lower_mark_eV": -12.1, "upper_mark_eV": -6.8}, "Bi 6p": {"electrons_per_atom": 4.3, "centre_eV": -3.17, "lower_mark_eV": -5.9, "upper_mark_eV": -0.9}}, "states_at_the_fermi_level_per_eV_per_atom": 0.15, "mean_states_per_eV_per_atom_in_ranges_from_the_fermi_level": {"−1.5 to 0 eV": 0.28, "−0.3 to 0 eV": 0.18, "0 to 0.3 eV": 0.13, "0 to 1.5 eV": 0.32}, "shares_at_the_fermi_level_percent": {"Bi 6p": 48, "Cu 3d": 6, "Ag 4d": 4, "Bi 6s": 3, "the rest": 39}, "states_at_the_fermi_level_per_eV_per_atom_of_its_element": {"Cu 3d": 0.06, "Ag 4d": 0.034, "Bi 6s": 0.013, "Bi 6p": 0.22}}, "ground_state": {"method": "r²SCAN", "program": "our DFT code", "energy_above_hull_meV_per_atom": 40, "magnetic_order": "none"}, "notes_on_the_results": {"notes": ["Within 1.5 eV of the Fermi level the density of states, per eV and atom and averaged over about 0.1 eV, is highest (0.55) at +1.30 eV. Within 1.5 eV of the Fermi level it is lowest (0.13) at +0.15 eV."]}, "run_times": {"this_property": ["Our DFT code, r²SCAN single point with density of states (24 atoms, 120 k-points, 630-point k-mesh for the density of states): 7.5 min on 16 vCPUs (Intel Xeon)."]}}